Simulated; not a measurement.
{"material": "amorphous Zr₀.₇La₀.₃O₁.₁₃N₀.₄₈ on 4H-SiC", "family": "amorphous insulators on GaN and silicon carbide", "design": {"channel": "4H-SiC", "host": "Zr", "guest": "La", "share": 0.3, "nitrogen": 0.3}, "what": "one periodic stack of amorphous Zr₀.₇La₀.₃O₁.₁₃N₀.₄₈ and 4H-SiC(0001), with two interfaces", "formula": "La11Zr26C120H24N21O49Si120", "method": "Quenched from the melt with the learned potential PET-MAD, and partly relaxed in r²SCAN with the channel's inner planes held. The barriers use this stack's line-up, HSE06 edges for the channel, and dielectric-dependent PBE0 edges for the vibrating glass. The channel is two mirrored halves, whose backs are capped with hydrogen and face each other across a gap.", "check_against_measurements": {"summary": "Barriers for holes were compared with 18 photoemission values from three groups, mostly of simple oxides on GaN. A change of insulator within one group's values was 0.63 eV off, against 1.03 eV for predicting no change, but among the metal oxides alone it was hardly better than predicting no change. Barriers for electrons failed the same check (1.6 eV off, no better than no change), and oxynitrides, the interface's own dipole and the other properties are unchecked.", "properties": {"barrier for holes": {"bar": "missed, with an error in a change of 0.63 eV, where 0.5 was allowed and predicting no change gives 1.03", "least_change_taken_as_resolved": "0.65 eV"}}, "failed": {"barrier for electrons": "an error in a change of 1.63 eV, against a bar of 0.50 and 1.60 for predicting no change"}}, "known_limit": "Against 12 measured cases on GaN and SiC, ten of this method's conduction edges were within about 0.8 eV, as often high as low. MgO's was about 3 eV too low, and that of an oxide of Al and Ti 1.5 eV too high. So a change in the barrier for electrons between insulators was no better than predicting none.", "caveats": ["By our own rule, a cell is partly crystallised if its cations' strongest Bragg peak is over half a perfect crystal's. Glassy ones have 0.15 to 0.4 of it, and some lie between.", "The hybrid's gaps of these glasses can miss those of real films by about 2 eV either way. Silica's is 9.9 eV against a measured 8.9 (Afanas'ev and Stesmans, 2000), and MgO's barriers on GaN are 2.3 eV for holes and 0.1 for electrons, against a measured 1.2 and 2.8 (Supardan and colleagues, 2019)."], "quench_ps": 13.8, "partly_crystallised": false, "strongest_bragg_peak_of_the_cations": 0.294, "barriers_ev": {"electrons": 0.297, "holes": 0.448}, "r2scan_gap_at_one_k_point_ev": 1.467, "largest_force_left_ev_angstrom": 0.051, "structure_from_learned_potential": {"lattice_angstrom": [[9.228, 5.328, 0.0], [-9.228, 5.328, 0.0], [0.0, 0.0, 46.376]], "sites_fractional": [["Si", 0.9905, 0.4923, 0.5933], ["Si", 0.1611, 0.8319, 0.5916], ["Si", 0.0022, 0.0075, 0.5938], ["Si", 0.1761, 0.3374, 0.5895], ["Si", 0.332, 0.67, 0.5933], ["Si", 0.3284, 0.1633, 0.584], ["Si", 0.4999, 0.5067, 0.591], ["Si", 0.6675, 0.8383, 0.5935], ["Si", 0.4974, 0.0009, 0.5927], ["Si", 0.6592, 0.3296, 0.5901], ["Si", 0.8299, 0.6586, 0.5923], ["Si", 0.8292, 0.1644, 0.5907], ["C", 0.1615, 0.6633, 0.5796], ["C", 0.3303, 0.9956, 0.577], ["C", 0.1641, 0.1669, 0.5755], ["C", 0.336, 0.508, 0.577], ["C", 0.4983, 0.8346, 0.5786], ["C", 0.4956, 0.3363, 0.5766], ["C", 0.6681, 0.6695, 0.5787], ["C", 0.8331, 0.0005, 0.5781], ["C", 0.6629, 0.1648, 0.5772], ["C", 0.8295, 0.4953, 0.5771], ["C", 0.9958, 0.8332, 0.5791], ["C", 0.0013, 0.332, 0.5787], ["Si", 0.1654, 0.6656, 0.5377], ["Si", 0.3328, 0.9986, 0.5361], ["Si", 0.1654, 0.1662, 0.5356], ["Si", 0.3342, 0.5024, 0.5366], ["Si", 0.4999, 0.8335, 0.5375], ["Si", 0.4995, 0.3346, 0.5359], ["Si", 0.6672, 0.6678, 0.5374], ["Si", 0.8331, 0.9995, 0.5373], ["Si", 0.6661, 0.1657, 0.5367], ["Si", 0.8333, 0.4995, 0.5368], ["Si", 0.9986, 0.8331, 0.5377], ["Si", 0.0, 0.3333, 0.5372], ["C", 0.1667, 0.5, 0.5232], ["C", 0.3333, 0.8333, 0.5232], ["C", 0.1667, 1.0, 0.5232], ["C", 0.3333, 0.3333, 0.5232], ["C", 0.5, 0.6667, 0.5232], ["C", 0.5, 0.1667, 0.5232], ["C", 0.6667, 0.5, 0.5232], ["C", 0.8333, 0.8333, 0.5232], ["C", 0.6667, 1.0, 0.5232], ["C", 0.8333, 0.3333, 0.5232], ["C", 0.0, 0.6667, 0.5232], ["C", 0.0, 0.1667, 0.5232], ["Si", 0.1667, 0.5, 0.4823], ["Si", 0.3333, 0.8333, 0.4823], ["Si", 0.1667, 1.0, 0.4823], ["Si", 0.3333, 0.3333, 0.4823], ["Si", 0.5, 0.6667, 0.4823], ["Si", 0.5, 0.1667, 0.4823], ["Si", 0.6667, 0.5, 0.4823], ["Si", 0.8333, 0.8333, 0.4823], ["Si", 0.6667, 1.0, 0.4823], ["Si", 0.8333, 0.3333, 0.4823], ["Si", 0.0, 0.6667, 0.4823], ["Si", 0.0, 0.1667, 0.4823], ["C", 0.1667, 0.6667, 0.4687], ["C", 0.3333, 0.0, 0.4687], ["C", 0.1667, 0.1667, 0.4687], ["C", 0.3333, 0.5, 0.4687], ["C", 0.5, 0.8333, 0.4687], ["C", 0.5, 0.3333, 0.4687], ["C", 0.6667, 0.6667, 0.4687], ["C", 0.8333, 0.0, 0.4687], ["C", 0.6667, 0.1667, 0.4687], ["C", 0.8333, 0.5, 0.4687], ["C", 0.0, 0.8333, 0.4687], ["C", 0.0, 0.3333, 0.4687], ["Si", 0.1667, 0.6667, 0.428], ["Si", 0.3333, 0.0, 0.428], ["Si", 0.1667, 0.1667, 0.428], ["Si", 0.3333, 0.5, 0.428], ["Si", 0.5, 0.8333, 0.428], ["Si", 0.5, 0.3333, 0.428], ["Si", 0.6667, 0.6667, 0.428], ["Si", 0.8333, 0.0, 0.428], ["Si", 0.6667, 0.1667, 0.428], ["Si", 0.8333, 0.5, 0.428], ["Si", 0.0, 0.8333, 0.428], ["Si", 0.0, 0.3333, 0.428], ["C", 1.0, 0.5, 0.4146], ["C", 0.1667, 0.8333, 0.4146], ["C", 0.0, 0.0, 0.4146], ["C", 0.1667, 0.3333, 0.4146], ["C", 0.3333, 0.6667, 0.4146], ["C", 0.3333, 0.1667, 0.4146], ["C", 0.5, 0.5, 0.4146], ["C", 0.6667, 0.8333, 0.4146], ["C", 0.5, 1.0, 0.4146], ["C", 0.6667, 0.3333, 0.4146], ["C", 0.8333, 0.6667, 0.4146], ["C", 0.8333, 0.1667, 0.4146], ["Si", 1.0, 0.5, 0.3737], ["Si", 0.1667, 0.8333, 0.3737], ["Si", 0.0, 0.0, 0.3737], ["Si", 0.1667, 0.3333, 0.3737], ["Si", 0.3333, 0.6667, 0.3737], ["Si", 0.3333, 0.1667, 0.3737], ["Si", 0.5, 0.5, 0.3737], ["Si", 0.6667, 0.8333, 0.3737], ["Si", 0.5, 1.0, 0.3737], ["Si", 0.6667, 0.3333, 0.3737], ["Si", 0.8333, 0.6667, 0.3737], ["Si", 0.8333, 0.1667, 0.3737], ["C", 0.1667, 0.6667, 0.3601], ["C", 0.3333, 0.0, 0.3601], ["C", 0.1667, 0.1667, 0.3601], ["C", 0.3333, 0.5, 0.3601], ["C", 0.5, 0.8333, 0.3601], ["C", 0.5, 0.3333, 0.3601], ["C", 0.6667, 0.6667, 0.3601], ["C", 0.8333, 0.0, 0.3601], ["C", 0.6667, 0.1667, 0.3601], ["C", 0.8333, 0.5, 0.3601], ["C", 0.0, 0.8333, 0.3601], ["C", 0.0, 0.3333, 0.3601], ["H", 0.1667, 0.6667, 0.3371], ["H", 0.3333, 0.0, 0.3371], ["H", 0.1667, 0.1667, 0.3371], ["H", 0.3333, 0.5, 0.3371], ["H", 0.5, 0.8333, 0.3371], ["H", 0.5, 0.3333, 0.3371], ["H", 0.6667, 0.6667, 0.3371], ["H", 0.8333, 0.0, 0.3371], ["H", 0.6667, 0.1667, 0.3371], ["H", 0.8333, 0.5, 0.3371], ["H", 0.0, 0.8333, 0.3371], ["H", 0.0, 0.3333, 0.3371], ["Si", 0.0013, 0.5083, 0.9984], ["Si", 0.1658, 0.8379, 0.9981], ["Si", 0.0023, 0.0049, 0.9999], ["Si", 0.169, 0.3387, 0.0016], ["Si", 0.3342, 0.6748, 0.999], ["Si", 0.3343, 0.176, 0.9997], ["Si", 0.5056, 0.5081, 0.9981], ["Si", 0.6694, 0.8368, 0.0007], ["Si", 0.5106, 0.0098, 0.9976], ["Si", 0.6702, 0.3384, 0.9996], ["Si", 0.8346, 0.6712, 0.0021], ["Si", 0.8386, 0.1711, 0.0004], ["C", 0.1675, 0.6729, 0.0131], ["C", 0.3371, 0.0055, 0.011], ["C", 0.1677, 0.1714, 0.0144], ["C", 0.338, 0.5077, 0.0127], ["C", 0.502, 0.8397, 0.0129], ["C", 0.5025, 0.3396, 0.0131], ["C", 0.6672, 0.67, 0.0145], ["C", 0.836, 0.0036, 0.014], ["C", 0.6712, 0.172, 0.0135], ["C", 0.8354, 0.5033, 0.014], ["C", 0.0035, 0.8392, 0.014], ["C", 0.0025, 0.3412, 0.0133], ["Si", 0.1665, 0.6679, 0.0537], ["Si", 0.3341, 0.0006, 0.0531], ["Si", 0.1668, 0.1675, 0.0545], ["Si", 0.334, 0.501, 0.0538], ["Si", 0.5, 0.8346, 0.0538], ["Si", 0.5005, 0.3348, 0.0538], ["Si", 0.666, 0.6666, 0.0545], ["Si", 0.8338, 0.0004, 0.0543], ["Si", 0.667, 0.1672, 0.054], ["Si", 0.8338, 0.5, 0.0543], ["Si", 0.0011, 0.8345, 0.0543], ["Si", 0.0007, 0.335, 0.0541], ["C", 0.1667, 0.5, 0.0677], ["C", 0.3333, 0.8333, 0.0677], ["C", 0.1667, 1.0, 0.0677], ["C", 0.3333, 0.3333, 0.0677], ["C", 0.5, 0.6667, 0.0677], ["C", 0.5, 0.1667, 0.0677], ["C", 0.6667, 0.5, 0.0677], ["C", 0.8333, 0.8333, 0.0677], ["C", 0.6667, 1.0, 0.0677], ["C", 0.8333, 0.3333, 0.0677], ["C", 0.0, 0.6667, 0.0677], ["C", 0.0, 0.1667, 0.0677], ["Si", 0.1667, 0.5, 0.1086], ["Si", 0.3333, 0.8333, 0.1086], ["Si", 0.1667, 1.0, 0.1086], ["Si", 0.3333, 0.3333, 0.1086], ["Si", 0.5, 0.6667, 0.1086], ["Si", 0.5, 0.1667, 0.1086], ["Si", 0.6667, 0.5, 0.1086], ["Si", 0.8333, 0.8333, 0.1086], ["Si", 0.6667, 1.0, 0.1086], ["Si", 0.8333, 0.3333, 0.1086], ["Si", 0.0, 0.6667, 0.1086], ["Si", 0.0, 0.1667, 0.1086], ["C", 0.1667, 0.6667, 0.1222], ["C", 0.3333, 0.0, 0.1222], ["C", 0.1667, 0.1667, 0.1222], ["C", 0.3333, 0.5, 0.1222], ["C", 0.5, 0.8333, 0.1222], ["C", 0.5, 0.3333, 0.1222], ["C", 0.6667, 0.6667, 0.1222], ["C", 0.8333, 0.0, 0.1222], ["C", 0.6667, 0.1667, 0.1222], ["C", 0.8333, 0.5, 0.1222], ["C", 0.0, 0.8333, 0.1222], ["C", 0.0, 0.3333, 0.1222], ["Si", 0.1667, 0.6667, 0.1629], ["Si", 0.3333, 0.0, 0.1629], ["Si", 0.1667, 0.1667, 0.1629], ["Si", 0.3333, 0.5, 0.1629], ["Si", 0.5, 0.8333, 0.1629], ["Si", 0.5, 0.3333, 0.1629], ["Si", 0.6667, 0.6667, 0.1629], ["Si", 0.8333, 0.0, 0.1629], ["Si", 0.6667, 0.1667, 0.1629], ["Si", 0.8333, 0.5, 0.1629], ["Si", 0.0, 0.8333, 0.1629], ["Si", 0.0, 0.3333, 0.1629], ["C", 1.0, 0.5, 0.1763], ["C", 0.1667, 0.8333, 0.1763], ["C", 0.0, 0.0, 0.1763], ["C", 0.1667, 0.3333, 0.1763], ["C", 0.3333, 0.6667, 0.1763], ["C", 0.3333, 0.1667, 0.1763], ["C", 0.5, 0.5, 0.1763], ["C", 0.6667, 0.8333, 0.1763], ["C", 0.5, 1.0, 0.1763], ["C", 0.6667, 0.3333, 0.1763], ["C", 0.8333, 0.6667, 0.1763], ["C", 0.8333, 0.1667, 0.1763], ["Si", 1.0, 0.5, 0.2172], ["Si", 0.1667, 0.8333, 0.2172], ["Si", 0.0, 0.0, 0.2172], ["Si", 0.1667, 0.3333, 0.2172], ["Si", 0.3333, 0.6667, 0.2172], ["Si", 0.3333, 0.1667, 0.2172], ["Si", 0.5, 0.5, 0.2172], ["Si", 0.6667, 0.8333, 0.2172], ["Si", 0.5, 1.0, 0.2172], ["Si", 0.6667, 0.3333, 0.2172], ["Si", 0.8333, 0.6667, 0.2172], ["Si", 0.8333, 0.1667, 0.2172], ["C", 0.1667, 0.6667, 0.2308], ["C", 0.3333, 0.0, 0.2308], ["C", 0.1667, 0.1667, 0.2308], ["C", 0.3333, 0.5, 0.2308], ["C", 0.5, 0.8333, 0.2308], ["C", 0.5, 0.3333, 0.2308], ["C", 0.6667, 0.6667, 0.2308], ["C", 0.8333, 0.0, 0.2308], ["C", 0.6667, 0.1667, 0.2308], ["C", 0.8333, 0.5, 0.2308], ["C", 0.0, 0.8333, 0.2308], ["C", 0.0, 0.3333, 0.2308], ["H", 0.1667, 0.6667, 0.2538], ["H", 0.3333, 0.0, 0.2538], ["H", 0.1667, 0.1667, 0.2538], ["H", 0.3333, 0.5, 0.2538], ["H", 0.5, 0.8333, 0.2538], ["H", 0.5, 0.3333, 0.2538], ["H", 0.6667, 0.6667, 0.2538], ["H", 0.8333, 0.0, 0.2538], ["H", 0.6667, 0.1667, 0.2538], ["H", 0.8333, 0.5, 0.2538], ["H", 0.0, 0.8333, 0.2538], ["H", 0.0, 0.3333, 0.2538], ["N", 0.4401, 0.564, 0.7034], ["Zr", 0.2011, 0.9531, 0.7178], ["N", 0.7918, 0.5097, 0.8534], ["Zr", 0.1621, 0.067, 0.9326], ["O", 0.2145, 0.3433, 0.6236], ["N", 0.0536, 0.5991, 0.9031], ["O", 0.9503, 0.4184, 0.7425], ["Zr", 0.7725, 0.4152, 0.6539], ["N", 0.4843, 0.9988, 0.6298], ["O", 0.0865, 0.9616, 0.8224], ["N", 0.6286, 0.3178, 0.6259], ["O", 0.6749, 0.2514, 0.9071], ["O", 0.8299, 0.6336, 0.6274], ["O", 0.9306, 0.2719, 0.9094], ["Zr", 0.3217, 0.8511, 0.6559], ["N", 0.653, 0.2094, 0.7405], ["N", 0.0267, 0.0372, 0.6298], ["O", 0.1177, 0.5036, 0.7944], ["Zr", 0.861, 0.417, 0.8865], ["Zr", 0.6592, 0.5941, 0.7112], ["O", 0.5121, 0.5179, 0.9628], ["O", 0.9258, 0.053, 0.861], ["N", 0.6502, 0.9234, 0.9104], ["La", 0.035, 0.2519, 0.655], ["O", 0.2286, 0.2646, 0.683], ["O", 0.8585, 0.13, 0.7485], ["La", 0.2954, 0.4601, 0.8161], ["O", 0.8344, 0.0646, 0.6922], ["O", 0.0161, 0.9434, 0.7076], ["Zr", 0.6189, 0.7152, 0.93], ["O", 0.9613, 0.465, 0.6284], ["N", 0.6735, 0.7706, 0.7353], ["O", 0.4346, 0.0459, 0.7971], ["O", 0.164, 0.2337, 0.9118], ["O", 0.3469, 0.0819, 0.9174], ["O", 0.3626, 0.0395, 0.684], ["Zr", 0.0422, 0.2535, 0.8757], ["Zr", 0.863, 0.9558, 0.731], ["La", 0.2666, 0.7697, 0.7885], ["N", 0.854, 0.5831, 0.7199], ["O", 0.668, 0.3356, 0.9649], ["Zr", 0.6827, 0.5678, 0.823], ["O", 0.3647, 0.8266, 0.8788], ["La", 0.2454, 0.0959, 0.7859], ["O", 0.1855, 0.3499, 0.7488], ["O", 0.5638, 0.4133, 0.7383], ["N", 0.7623, 0.7749, 0.8319], ["Zr", 0.9225, 0.0123, 0.8173], ["Zr", 0.6212, 0.0755, 0.7809], ["O", 0.7532, 0.6345, 0.9148], ["Zr", 0.4587, 0.749, 0.7219], ["Zr", 0.3198, 0.3515, 0.7205], ["O", 0.7107, 0.7044, 0.6742], ["La", 0.1829, 0.4661, 0.9358], ["O", 0.5248, 0.5709, 0.7953], ["O", 0.9848, 0.4126, 0.6871], ["N", 0.8089, 0.5583, 0.7925], ["O", 0.4219, 0.6119, 0.9141], ["Zr", 0.523, 0.6764, 0.6552], ["O", 0.2345, 0.4415, 0.8643], ["N", 0.6616, 0.8478, 0.6305], ["La", 0.5936, 0.8739, 0.858], ["O", 0.815, 0.2991, 0.7912], ["Zr", 0.9619, 0.686, 0.935], ["O", 0.535, 0.0231, 0.9622], ["Zr", 0.207, 0.636, 0.8641], ["O", 0.0166, 0.014, 0.9652], ["N", 0.4906, 0.8405, 0.6805], ["O", 0.8501, 0.1724, 0.9657], ["O", 0.4969, 0.51, 0.6268], ["O", 0.8802, 0.9209, 0.7741], ["La", 0.9788, 0.7961, 0.8608], ["N", 0.5109, 0.8584, 0.7646], ["O", 0.2462, 0.6874, 0.7329], ["O", 0.1541, 0.8363, 0.9622], ["O", 0.8167, 0.1582, 0.6263], ["N", 0.687, 0.2139, 0.6798], ["Zr", 0.6573, 0.0226, 0.6557], ["N", 0.706, 0.9863, 0.8098], ["Zr", 0.0069, 0.3025, 0.7748], ["Zr", 0.8267, 0.2365, 0.7127], ["O", 0.3245, 0.1915, 0.9649], ["O", 0.5761, 0.3947, 0.6811], ["O", 0.1707, 0.8879, 0.7589], ["O", 0.1374, 0.771, 0.6858], ["O", 0.1665, 0.8373, 0.6271], ["Zr", 0.5256, 0.2206, 0.7091], ["N", 0.9626, 0.3756, 0.8547], ["N", 0.0891, 0.2183, 0.8041], ["O", 0.3255, 0.6771, 0.9641], ["O", 0.6701, 0.832, 0.9661], ["N", 0.101, 0.6886, 0.8351], ["Zr", 0.9274, 0.4879, 0.8211], ["O", 0.3371, 0.6786, 0.6297], ["N", 0.3231, 0.1583, 0.7327], ["O", 0.8372, 0.6733, 0.9677], ["La", 0.3612, 0.8728, 0.9265], ["Zr", 0.7665, 0.4364, 0.7561], ["Zr", 0.6509, 0.7939, 0.7833], ["O", 0.0064, 0.5224, 0.9631], ["La", 0.9552, 0.8359, 0.657], ["O", 0.0439, 0.8734, 0.9115], ["Zr", 0.0471, 0.5863, 0.7123], ["La", 0.3829, 0.2588, 0.6457], ["O", 0.3771, 0.6975, 0.8302], ["Zr", 0.7296, 0.1183, 0.9301], ["La", 0.5237, 0.3304, 0.93]]}, "structure_after_r2scan": {"lattice_angstrom": [[9.228, 5.328, 0.0], [-9.228, 5.328, 0.0], [0.0, 0.0, 46.376]], "sites_fractional": [["Si", 0.991, 0.4911, 0.5933], ["Si", 0.1604, 0.8284, 0.5917], ["Si", 0.0006, 0.001, 0.5934], ["Si", 0.1743, 0.3357, 0.5899], ["Si", 0.3318, 0.6664, 0.5928], ["Si", 0.3278, 0.1616, 0.5799], ["Si", 0.4987, 0.5027, 0.5906], ["Si", 0.6663, 0.8328, 0.5932], ["Si", 0.4994, 0.9975, 0.5931], ["Si", 0.6637, 0.3273, 0.59], ["Si", 0.8295, 0.6564, 0.5916], ["Si", 0.8306, 0.1619, 0.5914], ["C", 0.162, 0.6616, 0.5794], ["C", 0.3309, 0.995, 0.5777], ["C", 0.1632, 0.1646, 0.5757], ["C", 0.3349, 0.5041, 0.5769], ["C", 0.4981, 0.8316, 0.5783], ["C", 0.4963, 0.3322, 0.5769], ["C", 0.6668, 0.6656, 0.5781], ["C", 0.8327, 0.9975, 0.5782], ["C", 0.6645, 0.1618, 0.5773], ["C", 0.8301, 0.4937, 0.5767], ["C", 0.9966, 0.8304, 0.5786], ["C", 0.0007, 0.3299, 0.5787], ["Si", 0.165, 0.6648, 0.5378], ["Si", 0.333, 0.9977, 0.5358], ["Si", 0.1645, 0.166, 0.5353], ["Si", 0.334, 0.5023, 0.5366], ["Si", 0.5003, 0.8332, 0.5376], ["Si", 0.5003, 0.3345, 0.5355], ["Si", 0.6668, 0.6674, 0.5373], ["Si", 0.8327, 0.9987, 0.5375], ["Si", 0.6669, 0.1651, 0.5369], ["Si", 0.8336, 0.4989, 0.5367], ["Si", 0.9984, 0.8322, 0.5376], ["Si", 0.9999, 0.3331, 0.5374], ["C", 0.1667, 0.5, 0.5232], ["C", 0.3333, 0.8333, 0.5232], ["C", 0.1667, 1.0, 0.5232], ["C", 0.3333, 0.3333, 0.5232], ["C", 0.5, 0.6667, 0.5232], ["C", 0.5, 0.1667, 0.5232], ["C", 0.6667, 0.5, 0.5232], ["C", 0.8333, 0.8333, 0.5232], ["C", 0.6667, 1.0, 0.5232], ["C", 0.8333, 0.3333, 0.5232], ["C", 0.0, 0.6667, 0.5232], ["C", 0.0, 0.1667, 0.5232], ["Si", 0.1667, 0.5, 0.4823], ["Si", 0.3333, 0.8333, 0.4823], ["Si", 0.1667, 1.0, 0.4823], ["Si", 0.3333, 0.3333, 0.4823], ["Si", 0.5, 0.6667, 0.4823], ["Si", 0.5, 0.1667, 0.4823], ["Si", 0.6667, 0.5, 0.4823], ["Si", 0.8333, 0.8333, 0.4823], ["Si", 0.6667, 1.0, 0.4823], ["Si", 0.8333, 0.3333, 0.4823], ["Si", 0.0, 0.6667, 0.4823], ["Si", 0.0, 0.1667, 0.4823], ["C", 0.1667, 0.6667, 0.4687], ["C", 0.3333, 0.0, 0.4687], ["C", 0.1667, 0.1667, 0.4687], ["C", 0.3333, 0.5, 0.4687], ["C", 0.5, 0.8333, 0.4687], ["C", 0.5, 0.3333, 0.4687], ["C", 0.6667, 0.6667, 0.4687], ["C", 0.8333, 0.0, 0.4687], ["C", 0.6667, 0.1667, 0.4687], ["C", 0.8333, 0.5, 0.4687], ["C", 0.0, 0.8333, 0.4687], ["C", 0.0, 0.3333, 0.4687], ["Si", 0.1667, 0.6667, 0.428], ["Si", 0.3333, 0.0, 0.428], ["Si", 0.1667, 0.1667, 0.428], ["Si", 0.3333, 0.5, 0.428], ["Si", 0.5, 0.8333, 0.428], ["Si", 0.5, 0.3333, 0.428], ["Si", 0.6667, 0.6667, 0.428], ["Si", 0.8333, 0.0, 0.428], ["Si", 0.6667, 0.1667, 0.428], ["Si", 0.8333, 0.5, 0.428], ["Si", 0.0, 0.8333, 0.428], ["Si", 0.0, 0.3333, 0.428], ["C", 1.0, 0.5, 0.4146], ["C", 0.1667, 0.8333, 0.4146], ["C", 0.0, 0.0, 0.4146], ["C", 0.1667, 0.3333, 0.4146], ["C", 0.3333, 0.6667, 0.4146], ["C", 0.3333, 0.1667, 0.4146], ["C", 0.5, 0.5, 0.4146], ["C", 0.6667, 0.8333, 0.4146], ["C", 0.5, 1.0, 0.4146], ["C", 0.6667, 0.3333, 0.4146], ["C", 0.8333, 0.6667, 0.4146], ["C", 0.8333, 0.1667, 0.4146], ["Si", 1.0, 0.5, 0.3737], ["Si", 0.1667, 0.8333, 0.3737], ["Si", 0.0, 0.0, 0.3737], ["Si", 0.1667, 0.3333, 0.3737], ["Si", 0.3333, 0.6667, 0.3737], ["Si", 0.3333, 0.1667, 0.3737], ["Si", 0.5, 0.5, 0.3737], ["Si", 0.6667, 0.8333, 0.3737], ["Si", 0.5, 1.0, 0.3737], ["Si", 0.6667, 0.3333, 0.3737], ["Si", 0.8333, 0.6667, 0.3737], ["Si", 0.8333, 0.1667, 0.3737], ["C", 0.1667, 0.6667, 0.3601], ["C", 0.3333, 0.0, 0.3601], ["C", 0.1667, 0.1667, 0.3601], ["C", 0.3333, 0.5, 0.3601], ["C", 0.5, 0.8333, 0.3601], ["C", 0.5, 0.3333, 0.3601], ["C", 0.6667, 0.6667, 0.3601], ["C", 0.8333, 0.0, 0.3601], ["C", 0.6667, 0.1667, 0.3601], ["C", 0.8333, 0.5, 0.3601], ["C", 0.0, 0.8333, 0.3601], ["C", 0.0, 0.3333, 0.3601], ["H", 0.1667, 0.6667, 0.3371], ["H", 0.3333, 0.0, 0.3371], ["H", 0.1667, 0.1667, 0.3371], ["H", 0.3333, 0.5, 0.3371], ["H", 0.5, 0.8333, 0.3371], ["H", 0.5, 0.3333, 0.3371], ["H", 0.6667, 0.6667, 0.3371], ["H", 0.8333, 0.0, 0.3371], ["H", 0.6667, 0.1667, 0.3371], ["H", 0.8333, 0.5, 0.3371], ["H", 0.0, 0.8333, 0.3371], ["H", 0.0, 0.3333, 0.3371], ["Si", 0.0003, 0.5077, 0.9986], ["Si", 0.1654, 0.8357, 0.9979], ["Si", 0.9989, 0.0002, 0.9999], ["Si", 0.1682, 0.3344, 0.0085], ["Si", 0.3317, 0.6716, 0.9987], ["Si", 0.3356, 0.1722, 0.9995], ["Si", 0.5065, 0.5037, 0.9981], ["Si", 0.6673, 0.8331, 0.0001], ["Si", 0.5095, 0.0058, 0.9976], ["Si", 0.67, 0.336, 0.9996], ["Si", 0.8348, 0.6704, 0.0017], ["Si", 0.8362, 0.1667, 0.0004], ["C", 0.1669, 0.6707, 0.013], ["C", 0.3368, 0.003, 0.011], ["C", 0.1671, 0.167, 0.0144], ["C", 0.3367, 0.5038, 0.0121], ["C", 0.5002, 0.8354, 0.0127], ["C", 0.5018, 0.3363, 0.013], ["C", 0.6667, 0.6677, 0.0141], ["C", 0.834, 0.0002, 0.0138], ["C", 0.6706, 0.1695, 0.0134], ["C", 0.8347, 0.5021, 0.0138], ["C", 0.0031, 0.8372, 0.014], ["C", 0.002, 0.3387, 0.0131], ["Si", 0.1664, 0.6683, 0.0537], ["Si", 0.3344, 0.0001, 0.053], ["Si", 0.1666, 0.1657, 0.0553], ["Si", 0.3348, 0.5013, 0.0546], ["Si", 0.4996, 0.8343, 0.0535], ["Si", 0.5009, 0.3341, 0.0537], ["Si", 0.6665, 0.6663, 0.0542], ["Si", 0.8327, 0.9989, 0.0542], ["Si", 0.6665, 0.1662, 0.0539], ["Si", 0.8337, 0.5004, 0.0541], ["Si", 0.0006, 0.8338, 0.0542], ["Si", 0.9995, 0.3345, 0.0549], ["C", 0.1667, 0.5, 0.0677], ["C", 0.3333, 0.8333, 0.0677], ["C", 0.1667, 1.0, 0.0677], ["C", 0.3333, 0.3333, 0.0677], ["C", 0.5, 0.6667, 0.0677], ["C", 0.5, 0.1667, 0.0677], ["C", 0.6667, 0.5, 0.0677], ["C", 0.8333, 0.8333, 0.0677], ["C", 0.6667, 1.0, 0.0677], ["C", 0.8333, 0.3333, 0.0677], ["C", 0.0, 0.6667, 0.0677], ["C", 0.0, 0.1667, 0.0677], ["Si", 0.1667, 0.5, 0.1086], ["Si", 0.3333, 0.8333, 0.1086], ["Si", 0.1667, 1.0, 0.1086], ["Si", 0.3333, 0.3333, 0.1086], ["Si", 0.5, 0.6667, 0.1086], ["Si", 0.5, 0.1667, 0.1086], ["Si", 0.6667, 0.5, 0.1086], ["Si", 0.8333, 0.8333, 0.1086], ["Si", 0.6667, 1.0, 0.1086], ["Si", 0.8333, 0.3333, 0.1086], ["Si", 0.0, 0.6667, 0.1086], ["Si", 0.0, 0.1667, 0.1086], ["C", 0.1667, 0.6667, 0.1222], ["C", 0.3333, 0.0, 0.1222], ["C", 0.1667, 0.1667, 0.1222], ["C", 0.3333, 0.5, 0.1222], ["C", 0.5, 0.8333, 0.1222], ["C", 0.5, 0.3333, 0.1222], ["C", 0.6667, 0.6667, 0.1222], ["C", 0.8333, 0.0, 0.1222], ["C", 0.6667, 0.1667, 0.1222], ["C", 0.8333, 0.5, 0.1222], ["C", 0.0, 0.8333, 0.1222], ["C", 0.0, 0.3333, 0.1222], ["Si", 0.1667, 0.6667, 0.1629], ["Si", 0.3333, 0.0, 0.1629], ["Si", 0.1667, 0.1667, 0.1629], ["Si", 0.3333, 0.5, 0.1629], ["Si", 0.5, 0.8333, 0.1629], ["Si", 0.5, 0.3333, 0.1629], ["Si", 0.6667, 0.6667, 0.1629], ["Si", 0.8333, 0.0, 0.1629], ["Si", 0.6667, 0.1667, 0.1629], ["Si", 0.8333, 0.5, 0.1629], ["Si", 0.0, 0.8333, 0.1629], ["Si", 0.0, 0.3333, 0.1629], ["C", 1.0, 0.5, 0.1763], ["C", 0.1667, 0.8333, 0.1763], ["C", 0.0, 0.0, 0.1763], ["C", 0.1667, 0.3333, 0.1763], ["C", 0.3333, 0.6667, 0.1763], ["C", 0.3333, 0.1667, 0.1763], ["C", 0.5, 0.5, 0.1763], ["C", 0.6667, 0.8333, 0.1763], ["C", 0.5, 1.0, 0.1763], ["C", 0.6667, 0.3333, 0.1763], ["C", 0.8333, 0.6667, 0.1763], ["C", 0.8333, 0.1667, 0.1763], ["Si", 1.0, 0.5, 0.2172], ["Si", 0.1667, 0.8333, 0.2172], ["Si", 0.0, 0.0, 0.2172], ["Si", 0.1667, 0.3333, 0.2172], ["Si", 0.3333, 0.6667, 0.2172], ["Si", 0.3333, 0.1667, 0.2172], ["Si", 0.5, 0.5, 0.2172], ["Si", 0.6667, 0.8333, 0.2172], ["Si", 0.5, 1.0, 0.2172], ["Si", 0.6667, 0.3333, 0.2172], ["Si", 0.8333, 0.6667, 0.2172], ["Si", 0.8333, 0.1667, 0.2172], ["C", 0.1667, 0.6667, 0.2308], ["C", 0.3333, 0.0, 0.2308], ["C", 0.1667, 0.1667, 0.2308], ["C", 0.3333, 0.5, 0.2308], ["C", 0.5, 0.8333, 0.2308], ["C", 0.5, 0.3333, 0.2308], ["C", 0.6667, 0.6667, 0.2308], ["C", 0.8333, 0.0, 0.2308], ["C", 0.6667, 0.1667, 0.2308], ["C", 0.8333, 0.5, 0.2308], ["C", 0.0, 0.8333, 0.2308], ["C", 0.0, 0.3333, 0.2308], ["H", 0.1667, 0.6667, 0.2538], ["H", 0.3333, 0.0, 0.2538], ["H", 0.1667, 0.1667, 0.2538], ["H", 0.3333, 0.5, 0.2538], ["H", 0.5, 0.8333, 0.2538], ["H", 0.5, 0.3333, 0.2538], ["H", 0.6667, 0.6667, 0.2538], ["H", 0.8333, 0.0, 0.2538], ["H", 0.6667, 0.1667, 0.2538], ["H", 0.8333, 0.5, 0.2538], ["H", 0.0, 0.8333, 0.2538], ["H", 0.0, 0.3333, 0.2538], ["N", 0.4329, 0.5367, 0.7026], ["Zr", 0.1992, 0.9337, 0.7167], ["N", 0.7998, 0.4839, 0.8539], ["Zr", 0.1587, 0.0417, 0.9334], ["O", 0.2094, 0.3368, 0.6238], ["N", 0.0604, 0.572, 0.9031], ["O", 0.945, 0.3955, 0.7421], ["Zr", 0.7796, 0.3912, 0.6558], ["N", 0.4852, 0.9916, 0.6301], ["O", 0.0957, 0.9293, 0.8194], ["N", 0.6377, 0.3137, 0.6257], ["O", 0.6731, 0.2258, 0.9081], ["O", 0.8301, 0.6354, 0.6262], ["O", 0.9306, 0.2466, 0.9111], ["Zr", 0.321, 0.8351, 0.6556], ["N", 0.6501, 0.1846, 0.7405], ["N", 0.0246, 0.0255, 0.6293], ["O", 0.129, 0.4677, 0.7928], ["Zr", 0.8586, 0.3844, 0.8864], ["Zr", 0.6569, 0.5684, 0.7107], ["O", 0.5108, 0.5107, 0.9628], ["O", 0.9567, 0.0282, 0.8589], ["N", 0.6581, 0.9041, 0.909], ["La", 0.0403, 0.2262, 0.6565], ["O", 0.2462, 0.2387, 0.6795], ["O", 0.8321, 0.0883, 0.7495], ["La", 0.2937, 0.4237, 0.8183], ["O", 0.8309, 0.0419, 0.6914], ["O", 0.0134, 0.9229, 0.7071], ["Zr", 0.6168, 0.6968, 0.9307], ["O", 0.9632, 0.4664, 0.6281], ["N", 0.6682, 0.7418, 0.7351], ["O", 0.4474, 0.0173, 0.7981], ["O", 0.1649, 0.2102, 0.9128], ["O", 0.3453, 0.0635, 0.9175], ["O", 0.3633, 0.0206, 0.6845], ["Zr", 0.0374, 0.219, 0.8776], ["Zr", 0.8578, 0.9277, 0.7311], ["La", 0.269, 0.7377, 0.7884], ["N", 0.8539, 0.5644, 0.7197], ["O", 0.6696, 0.3349, 0.9649], ["Zr", 0.6913, 0.5412, 0.8235], ["O", 0.3674, 0.8141, 0.878], ["La", 0.2664, 0.0705, 0.7852], ["O", 0.1104, 0.2799, 0.7324], ["O", 0.5681, 0.3901, 0.7382], ["N", 0.7777, 0.7501, 0.8306], ["Zr", 0.9361, 0.986, 0.8149], ["Zr", 0.6302, 0.0445, 0.78], ["O", 0.7421, 0.5997, 0.9158], ["Zr", 0.455, 0.722, 0.7217], ["Zr", 0.2997, 0.3203, 0.7179], ["O", 0.7074, 0.6853, 0.6742], ["La", 0.1725, 0.4543, 0.934], ["O", 0.5246, 0.537, 0.7971], ["O", 0.9724, 0.393, 0.6853], ["N", 0.8128, 0.5228, 0.7933], ["O", 0.4193, 0.6005, 0.914], ["Zr", 0.5239, 0.6607, 0.6551], ["O", 0.2225, 0.4117, 0.8665], ["N", 0.6611, 0.8359, 0.6302], ["La", 0.5987, 0.8553, 0.8573], ["O", 0.8246, 0.2669, 0.791], ["Zr", 0.9519, 0.6607, 0.9349], ["O", 0.5344, 0.0137, 0.9621], ["Zr", 0.2196, 0.6172, 0.8648], ["O", 0.0154, 0.0111, 0.9653], ["N", 0.4889, 0.8201, 0.68], ["O", 0.8551, 0.1733, 0.9661], ["O", 0.4957, 0.4984, 0.6261], ["O", 0.8787, 0.8839, 0.773], ["La", 0.9923, 0.7737, 0.8592], ["N", 0.5083, 0.8238, 0.7655], ["O", 0.2427, 0.6471, 0.7334], ["O", 0.1545, 0.8324, 0.9619], ["O", 0.8202, 0.1558, 0.6271], ["N", 0.6854, 0.1941, 0.6804], ["Zr", 0.6588, 0.0053, 0.6559], ["N", 0.7154, 0.9549, 0.8091], ["Zr", 0.0092, 0.2742, 0.7716], ["Zr", 0.8256, 0.2112, 0.7131], ["O", 0.3223, 0.1834, 0.9647], ["O", 0.5811, 0.3751, 0.6805], ["O", 0.1862, 0.8636, 0.7567], ["O", 0.1386, 0.7505, 0.6858], ["O", 0.1688, 0.834, 0.6271], ["Zr", 0.5236, 0.2017, 0.71], ["N", 0.9378, 0.3179, 0.8546], ["N", 0.105, 0.1881, 0.7975], ["O", 0.3187, 0.6638, 0.9638], ["O", 0.6664, 0.828, 0.9654], ["N", 0.1055, 0.6483, 0.8345], ["Zr", 0.9265, 0.4476, 0.8214], ["O", 0.3362, 0.6703, 0.6289], ["N", 0.3169, 0.1413, 0.7326], ["O", 0.8403, 0.678, 0.9671], ["La", 0.3606, 0.8557, 0.9263], ["Zr", 0.7655, 0.4132, 0.7557], ["Zr", 0.6514, 0.7601, 0.7835], ["O", 0.0023, 0.5161, 0.9633], ["La", 0.9526, 0.8221, 0.6566], ["O", 0.0384, 0.8462, 0.9114], ["Zr", 0.0458, 0.5639, 0.7121], ["La", 0.4027, 0.2439, 0.644], ["O", 0.385, 0.6655, 0.8321], ["Zr", 0.728, 0.0937, 0.9312], ["La", 0.5215, 0.312, 0.9299]]}, "definitions": "The barrier for holes is the channel's valence edge less the insulator's, and that for electrons is the insulator's conduction edge less the channel's. By our own rule, the glass's valence edge passes over one filled level for every 20 anions, which in oxides usually puts it 0.2 to 0.7 eV under the highest, and with nitrogen can put it further. Its conduction edge passes over up to as many empty levels that are spread over fewer than ten atoms.", "run_times": ["r²SCAN and HSE06 on the channel's crystal (8 atoms): 8 s on 16 vCPUs (Intel Xeon).", "melt, quench and vibrations of the glass with PET-MAD, 6 runs (97 atoms): 1,765 to 2,330 s each on 4 vCPUs (AMD EPYC).", "r²SCAN relaxation of the glass in the DFT code, 6 runs (97 atoms): 179 to 598 s each on 16 vCPUs (AMD EPYC).", "levels of the glass in the DFT code, once with HSE06 and twice with dielectric-dependent PBE0, 6 runs (97 atoms): 242 to 508 s each on 16 vCPUs (AMD EPYC, Intel Xeon).", "melt and quench of the insulator on the channel with PET-MAD, 10 runs (275 atoms): 954 to 1,276 s each on 16 vCPUs (AMD EPYC).", "r²SCAN relaxation of the stack in the DFT code, 10 runs (371 atoms): 289 to 751 s each on 16 vCPUs (Intel Xeon)."]}